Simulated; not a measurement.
{"material": "HfN on 4H-SiC(000-1)", "family": "contacts to silicon carbide", "design": {"semiconductor": "4H-SiC", "face": "(000-1)", "contact": "HfN"}, "name": "HfN on 4H-SiC(000-1)", "semiconductor": "4H-SiC", "semiconductor_face": "(000-1)", "contact": "HfN", "contact_structure": "rock salt", "contact_space_group": "Fm-3m", "spin": "none, so any magnetic order is left out", "terminating_element": null, "segregated_element": null, "method": "Periodic cells of alternating semiconductor and contact, each with two interfaces and its own orientation of the contact, which takes the strain. The learned potential PET-MAD chose each cell's endings and arrangement. Our DFT code then relaxed all but the semiconductor's middle in r²SCAN (PAW, 480 eV). A barrier joins r²SCAN's Fermi level to the bulk's HSE06 band edges through the electrostatic potential in that middle, with spin–orbit coupling in the valence edge. It is the named face's, and the interface energy is the mean of that face's and the opposite one's. The interface energy is against the bulk semiconductor and the strained contact, whose strain energy is the learned potential's, at the chemical potentials given, which are in the middle of any range that is left free, and against the pure element for any added atoms. That with no reservoir has each cell at the potentials that favour it least, of those that the two crystals allow. A relaxation has settled once its forces are under 0.12 eV/Å and the next step promises under 0.03 eV, or once they are under 0.35 eV/Å and two steps have gained under 0.03 eV.", "check_against_measurements": {"summary": "This method failed its comparison with measurements on such contacts. Against 8 published barriers of cleanly laid or reacted contacts on bare 6H-SiC, it was 0.39 eV off (root mean square), and 0.18 eV too high on average. Seven more, on oxygen-covered 3C-SiC, were 0.71 eV too low. Over all 15, the difference between two contacts was 0.51 eV off, which is worse than the 0.41 eV of predicting none, and had the right sign in only 12 of 23 pairs that differ by 0.2 eV or more. Most compounds, and interface energies, are unchecked. The calculated gaps are 0.11 to 0.14 eV under the measured ones in Hara's thesis (Kyoto University). So these values are this method's, and aren't known to be a real contact's.", "properties": {}}, "notes": ["with one cell, the barrier is that of the arrangement found, and another search could give a different one", "on this polar face the barrier is rough, as the potential's slope in the semiconductor's middle is followed in a straight line to the face", "every interface is clean and at 0 K; the search lets the outer 3 to 4 Å of each crystal mix, which for a reactive metal can take up most or all of the contact, as that may be only 11 Å thick", "the search is short and can miss the lowest arrangement, and the barriers have no image lowering or band bending", "the k-mesh is shifted to leave out the zone's centre, so states at a band's very edge aren't sampled; a negative barrier means that the Fermi level lies in the band, and its size is rough", "VASP supplied the band edges' small steps from the k-mesh to the true extrema, and the spin–orbit shift", "the search could add or remove outer atoms, so the element that meets the contact needn't be the one that usually ends this face"], "electron_barrier_eV": 1.0, "hole_barrier_eV": 2.14, "hse06_band_gap_eV": 3.14, "interface_energy_J_per_m2": 0.65, "interface_energy_with_no_reservoir_J_per_m2": 1.26, "values_are": "means over the cells", "cells_without_a_result": 0, "barrier_standard_error_eV": 0.27, "barrier_standard_error_is": "from the 0.27 eV by which such a contact's cells usually scatter", "chemical_potentials_against_the_elements_eV": {"Si": -0.36, "C": -0.36, "Hf": -1.88, "N": -1.88}, "cells": [{"contact_face": "(111)", "contact_strains_percent": [-3.9, -3.9], "area_angstrom2": 24.6, "formula": "C27Hf14N15Si27", "electron_barrier_eV": 1.0, "hole_barrier_eV": 2.14, "interface_energy_J_per_m2": 0.65, "rough_electron_barrier_at_the_opposite_face_eV": 1.31, "k_mesh": [6, 6, 1], "largest_force_eV_per_angstrom": 0.119, "relaxation_settled": true, "thickest_mixed_layer_angstrom": 0.0, "contact_atoms": 29, "contact_atoms_over_3.6_angstrom_from_the_semiconductors": 18, "structure_from_the_learned_potential": {"lattice_angstrom": [[4.614, 2.664, 0.0], [-4.614, 2.664, 0.0], [-0.009, 1.768, 36.134]], "species": ["N", "N", "N", "Hf", "Hf", "Hf", "N", "N", "N", "Si", "Si", "Si", "C", "C", "C", "Si", "Si", "Si", "C", "C", "C", "Si", "Si", "Si", "C", "C", "C", "Si", "Si", "Si", "C", "C", "C", "Si", "Si", "Si", "C", "C", "C", "Si", "Si", "Si", "C", "C", "C", "Si", "Si", "Si", "C", "C", "C", "Si", "Si", "Si", "C", "C", "C", "Si", "Si", "Si", "C", "C", "C", "Hf", "Hf", "N", "N", "N", "Hf", "Hf", "Hf", "N", "N", "N", "Hf", "Hf", "Hf", "N", "N", "N", "Hf", "Hf", "Hf"], "cartesian_positions_angstrom": [[-1.532, 0.894, -14.669], [-3.07, 3.557, -14.669], [0.006, 3.557, -14.669], [0.004, 1.782, -13.312], [-1.534, 4.445, -13.312], [-3.072, 1.782, -13.312], [-4.609, 2.668, -12.128], [1.542, 2.668, -12.129], [-1.533, 2.668, -12.129], [-4.612, 2.667, -10.384], [1.539, 2.668, -10.384], [-1.536, 2.667, -10.384], [0.001, 3.555, -9.766], [-1.536, 0.891, -9.767], [-3.074, 3.555, -9.767], [0.001, 3.552, -7.866], [3.076, 3.552, -7.867], [-3.075, 3.552, -7.867], [-0.0, 1.776, -7.251], [1.538, 4.44, -7.251], [-1.538, 4.44, -7.251], [-0.0, 1.779, -5.351], [1.538, 4.441, -5.352], [-1.539, 4.441, -5.352], [1.536, 0.889, -4.722], [-1.537, 0.889, -4.722], [-0.0, 3.555, -4.722], [1.538, 0.888, -2.832], [-1.538, 0.888, -2.832], [0.0, 3.552, -2.832], [-1.538, 2.664, -2.209], [0.0, 0.0, -2.209], [1.538, 2.664, -2.209], [-1.538, 2.664, -0.315], [0.0, 0.0, -0.315], [1.538, 2.664, -0.315], [1.538, 0.888, 0.315], [-1.538, 0.888, 0.315], [0.0, 3.552, 0.315], [1.538, 0.888, 2.203], [-1.538, 0.888, 2.203], [0.0, 3.552, 2.203], [0.0, 1.776, 2.826], [1.538, 4.44, 2.826], [-1.538, 4.44, 2.826], [-0.0, 1.775, 4.718], [1.538, 4.44, 4.716], [-1.537, 4.439, 4.716], [1.54, 0.887, 5.356], [-1.54, 0.886, 5.356], [0.0, 3.552, 5.356], [-0.001, 3.552, 7.232], [-3.074, 3.548, 7.232], [3.074, 3.547, 7.232], [0.001, 0.005, 7.865], [-1.531, 2.656, 7.866], [1.53, 2.657, 7.865], [1.496, 2.637, 9.747], [-1.495, 2.637, 9.748], [0.0, 0.046, 9.748], [0.0, 3.592, 10.418], [-3.038, 3.528, 10.42], [3.039, 3.528, 10.42], [-3.077, 1.772, 12.07], [3.074, 1.773, 12.072], [1.576, 2.683, 13.305], [-0.001, 5.278, 13.307], [-1.58, 2.684, 13.308], [-0.002, 3.503, 14.64], [-1.5, 0.908, 14.641], [1.496, 0.908, 14.642], [-0.002, 1.774, 16.035], [-3.077, 1.772, 15.988], [3.075, 1.772, 15.989], [-0.003, -0.006, 17.361], [1.539, 2.664, 17.362], [-1.544, 2.664, 17.362], [-0.002, 3.548, 18.723], [1.535, 0.886, 18.723], [-1.538, 0.886, 18.723], [-0.003, 1.774, 20.087], [-3.079, 1.774, 20.088], [3.073, 1.774, 20.088]]}, "structure_relaxed_in_r2scan": {"lattice_angstrom": [[4.614, 2.664, 0.0], [-4.614, 2.664, 0.0], [-0.003, 1.794, 36.091]], "species": ["N", "N", "N", "Hf", "Hf", "Hf", "N", "N", "N", "Si", "Si", "Si", "C", "C", "C", "Si", "Si", "Si", "C", "C", "C", "Si", "Si", "Si", "C", "C", "C", "Si", "Si", "Si", "C", "C", "C", "Si", "Si", "Si", "C", "C", "C", "Si", "Si", "Si", "C", "C", "C", "Si", "Si", "Si", "C", "C", "C", "Si", "Si", "Si", "C", "C", "C", "Si", "Si", "Si", "C", "C", "C", "Hf", "Hf", "N", "N", "N", "Hf", "Hf", "Hf", "N", "N", "N", "Hf", "Hf", "Hf", "N", "N", "N", "Hf", "Hf", "Hf"], "cartesian_positions_angstrom": [[-1.54, 0.887, -14.648], [-3.072, 3.55, -14.648], [0.001, 3.544, -14.654], [0.001, 1.771, -13.308], [-1.538, 4.438, -13.313], [-3.073, 1.775, -13.313], [-4.612, 2.664, -12.127], [1.538, 2.665, -12.126], [-1.536, 2.665, -12.126], [-4.613, 2.666, -10.38], [1.539, 2.666, -10.379], [-1.537, 2.667, -10.379], [0.002, 3.554, -9.763], [-1.537, 0.891, -9.763], [-3.075, 3.554, -9.763], [0.001, 3.553, -7.871], [3.077, 3.553, -7.871], [-3.075, 3.553, -7.871], [0.001, 1.777, -7.247], [1.539, 4.441, -7.247], [-1.537, 4.441, -7.247], [0.0, 1.778, -5.352], [1.539, 4.441, -5.352], [-1.538, 4.441, -5.352], [1.538, 0.889, -4.721], [-1.537, 0.889, -4.721], [0.001, 3.553, -4.72], [1.538, 0.888, -2.832], [-1.538, 0.888, -2.832], [0.0, 3.552, -2.832], [-1.538, 2.664, -2.209], [0.0, 0.0, -2.209], [1.538, 2.664, -2.209], [-1.538, 2.664, -0.315], [0.0, 0.0, -0.315], [1.538, 2.664, -0.315], [1.538, 0.888, 0.315], [-1.538, 0.888, 0.315], [0.0, 3.552, 0.315], [1.538, 0.888, 2.203], [-1.538, 0.888, 2.203], [0.0, 3.552, 2.203], [0.0, 1.776, 2.826], [1.538, 4.44, 2.826], [-1.538, 4.44, 2.826], [-0.0, 1.773, 4.72], [1.537, 4.438, 4.717], [-1.538, 4.437, 4.717], [1.54, 0.885, 5.353], [-1.541, 0.884, 5.353], [-0.0, 3.551, 5.353], [-0.0, 3.55, 7.238], [-3.074, 3.547, 7.238], [3.074, 3.547, 7.238], [-0.0, 0.005, 7.862], [-1.531, 2.656, 7.862], [1.53, 2.656, 7.862], [1.501, 2.638, 9.754], [-1.502, 2.638, 9.755], [-0.001, 0.037, 9.754], [-0.0, 3.588, 10.418], [-3.04, 3.525, 10.419], [3.038, 3.525, 10.419], [-3.082, 1.773, 12.091], [3.079, 1.773, 12.091], [1.574, 2.687, 13.354], [-0.001, 5.273, 13.352], [-1.576, 2.687, 13.354], [-0.001, 3.492, 14.646], [-1.483, 0.907, 14.645], [1.481, 0.907, 14.645], [-0.001, 1.78, 16.062], [-3.08, 1.778, 16.009], [3.078, 1.778, 16.009], [-0.002, 0.009, 17.369], [1.527, 2.667, 17.363], [-1.53, 2.667, 17.363], [-0.002, 3.566, 18.709], [1.541, 0.895, 18.708], [-1.544, 0.895, 18.708], [-0.002, 1.802, 20.08], [-3.076, 1.788, 20.073], [3.073, 1.788, 20.073]]}}], "notes_on_the_results": {"notes": ["the search could add or remove atoms at the chemical potentials given, as if from a reservoir, and the interface energy includes what that gained; had the two crystals been their only source, with pure elements left over, the same cells would give 1.26 J/m², or less if those elements reacted in turn"]}, "run_times": ["structure search with the learned potential PET-MAD, 2 runs (83 to 193 atoms): 542 to 1,017 s each on 16 vCPUs (AMD EPYC).", "r²SCAN relaxation in our DFT code (83 atoms): 96 s on 16 vCPUs (AMD EPYC).", "r²SCAN single point in our DFT code (83 atoms): 192 s on 16 vCPUs (Intel Xeon)."]}